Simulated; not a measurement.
{"formula": "SrBiSe3", "space_group": "C2/m", "property": "spin–orbit splittings at the band edges", "method": {"name": "r²SCAN with spin–orbit coupling", "program": "dft", "known_error": "In our tests on 11 semiconductors with no atom heavier than tellurium, r²SCAN's split-off energies were typically 5% under the measured ones (in Carrier and Wei, arXiv:cond-mat/0403409), while its gaps are usually too narrow, and its spin splittings have had only one test against measurement (Sakano et al., arXiv:1205.3005)."}, "notes": ["The bands, and so the gap, were made self-consistent with spin–orbit coupling, with no atom moved.", "The crystal has an inversion, which with time reversal keeps every level twofold, so no band's spins are split.", "Coordinates of k are in the reciprocal axes of the conventional cell.", "The remaining notes are on the crystal's structure and ground state.", "Without spin–orbit coupling, the gap in r²SCAN+rVV10 of a compound of Pb, Bi or Po can be far wider than the real one, as it is in PbTe and Bi₂Te₃.", "With spin–orbit coupling a gap in r²SCAN+rVV10 is usually too narrow, so it needn't be nearer the real one than the gap without."], "structure": {"cell": {"a": 15.014, "b": 5.698, "c": 8.155, "beta": 113.26}, "sites": [["Sr", "4i", 0.1146, 0, 0.3129], ["Bi", "4i", 0.344, 0, 0.1216], ["Se", "4i", 0.1326, 0, 0.927], ["Se", "4i", 0.3371, 0, 0.4434], ["Se", "4i", 0.4531, 0, 0.8388]], "relaxed_in": "r²SCAN+rVV10", "starting_structure": "a calculated one from the Alexandria database"}, "values": {"r²SCAN_gap_without_the_coupling_eV": 1.38, "r²SCAN_gap_with_the_coupling_eV": 0.93, "valence_top_at": "near k = (0.21, 0.56, −0.29)", "conduction_bottom_at": "near k = (0, 0.54, 0.26)", "valence_spin_splitting_meV": 0, "valence_spin_splitting_coefficient_α_eV_Å": 0, "conduction_spin_splitting_meV": 0, "conduction_spin_splitting_coefficient_α_eV_Å": 0}, "ground_state": {"method": "r²SCAN+rVV10", "program": "dft", "energy_above_hull_meV_per_atom": 142, "magnetic_order": "none"}, "notes_on_the_results": {"notes": ["Without the coupling, neither edge is a threefold level that lies clear of the other bands, so no split-off energy is given.", "The remaining notes are on the crystal's structure and ground state.", "The crystal lies 142 meV per atom above another structure of this formula, one from the Materials Project in space group P2_12_12_1."]}, "run_times": {"this_property": ["r²SCAN single point, 2 runs (10 atoms): 17 s (36 k-points) and 41 s (135 k-points) on 4 vCPUs (Intel Xeon).", "r²SCAN single point with band energies, 2 runs (10 atoms, 36 k-points): 10 s (bands at 75 k-points) and 14 s (bands at 88 k-points) on 16 vCPUs (Intel Xeon).", "r²SCAN single point with band energies, 3 runs (10 atoms, 36 k-points): from 28 s (bands at 30 k-points) to 45 s (bands at 59 k-points) on 4 vCPUs (Intel Xeon), summing to 1.9 min.", "r²SCAN+SOC single point with band energies (10 atoms, 36 k-points, with a search for the band edges over many further k-points): 20 s on 16 vCPUs (Intel Xeon).", "Together these used 23 vCPU-minutes."]}}